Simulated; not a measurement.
{"formula": "BaRuO5", "space_group": "R-3c", "property": "band gap", "method": {"name": "HSE06, without phonons or spin–orbit coupling, but for the values that name the coupling", "program": "dft"}, "notes": ["HSE06's band edges were sought on its k-mesh, at points where the ground state's bands lie at or near their edges, and where its own levels pointed to a narrower gap. So a place that symmetry doesn't fix is usually taken from those bands, and is only rough.", "Coordinates of k are in the reciprocal axes of the conventional cell."], "values": {"band_gap_eV": 2.09, "gap_type": "indirect", "valence_top_at": "near k = (0.34, 0.33, 0)", "conduction_bottom_at": "Γ", "least_direct_gap_eV": 2.2, "least_direct_gap_at": "near k = (0.2, 0.4, 1)", "band_gap_with_spin_orbit_eV": 2.07}, "structure": {"cell": {"a": 9.617, "c": 26.03}, "sites": [["Ba", "6b", 0, 0, 0], ["Ba", "12c", 0, 0, 0.1633], ["Ru", "18e", 0.355, 0, 0.25], ["O", "18e", 0.1723, 0, 0.25], ["O", "36f", 0.0036, 0.4444, 0.3092], ["O", "36f", 0.0843, 0.2016, 0.9173]], "relaxed_in": "r²SCAN", "starting_structure": "a calculated one from the Materials Project"}, "ground_state": {"method": "r²SCAN", "program": "dft", "energy_above_hull_meV_per_atom": 126, "band_gap_eV": 1.2, "magnetic_order": "none"}, "notes_on_the_results": {"notes": ["The gap with spin–orbit coupling is HSE06's, less the 0.02 eV that the coupling takes from the gap in r²SCAN on this structure."], "on_the_method": {"known_error": "In our tests on 13 compounds of Ru, Rh or Os without moments, to which it gave under 2.3 eV, HSE06's gap was always wider than the measured one, by 0.35 eV on average."}}, "run_times": {"this_property": ["HSE06 single point with band energies (42 atoms, 25 k-points, bands at 5 k-points): 73 s on 32 vCPUs (AMD EPYC).", "r²SCAN+SOC single point with band energies (42 atoms, 16 k-points, with a search for the band edges over many further k-points): 37 s on 16 vCPUs (AMD EPYC).", "Together these used 49 vCPU-minutes.", "Of these, the runs added for a study of the band edges with spin–orbit coupling (methods run: r²SCAN+SOC) used 9.9 vCPU-minutes.", "A calculation may also rest on runs that weren't added for it."]}}